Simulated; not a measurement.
{"formula": "CH3O3", "space_group": "P2_1/c", "property": "refractive index and optical absorption", "method": {"name": "r²SCAN+rVV10 by independent particles, moved to HSE06's gap, without excitons, local fields, phonons or spin–orbit coupling", "program": "dft", "known_error": "In our tests on three crystals of molecules or rare-gas atoms the refractive index was 6 to 9% too high, partly because their relaxed cells are denser than the measured ones."}, "notes": ["Local fields, which are strong in a molecule or a molecular ion, would lower the index most along its bonds, and can halve the birefringence, though they hardly changed a carbonate's.", "The onsets rest on HSE06's gap, which is too narrow in such crystals, and leave out excitons, which lower a real edge and so take back much of that error, or reverse it. In our two tests, that gap lay 0.3 and 0.4 eV above the measured edge of absorption.", "Coordinates of k are in the reciprocal axes of the conventional cell.", "The remaining notes are on the crystal's structure and ground state.", "In a crystal of molecules, the gap in r²SCAN+rVV10 was typically 35 to 45% narrower than by G₀W₀ in our tests."], "structure": {"cell": {"a": 6.061, "b": 3.359, "c": 11.635, "beta": 104.27}, "sites": [["C", "4e", 0.0977, 0.0616, 0.053], ["H", "4e", 0.2056, 0.0322, 0.2277], ["H", "4e", 0.3104, 0.207, 0.391], ["H", "4e", 0.4971, 0.5359, 0.8508], ["O", "4e", 0.0673, 0.5532, 0.653], ["O", "4e", 0.2601, 0.2527, 0.0363], ["O", "4e", 0.3729, 0.1528, 0.3225]], "relaxed_in": "r²SCAN+rVV10", "starting_structure": "a measured one from the Crystallography Open Database"}, "values": {"refractive_index_at_long_wavelengths": 1.56, "electronic_permittivity": 2.43, "refractive_index_at_589_nm": 1.57, "refractive_index_at_589_nm_by_polarisation": {"along b": 1.5, "at 41° from a": 1.57, "at 27° from c": 1.65}, "birefringence_at_long_wavelengths": 0.138, "birefringence_at_589_nm": 0.145, "abbe_number": 57, "onset_of_direct_absorption_at_1_per_μm_eV": 5.25, "onset_above_band_gap_eV": 0.09, "onset_of_direct_absorption_at_10_per_μm_eV": 6.66, "direct_absorption_at_589_nm_per_μm": 0, "efficiency_of_an_ideal_solar_cell_0.5_μm_thick_by_direct_absorption_percent": 0.0}, "ground_state": {"method": "r²SCAN+rVV10", "program": "dft", "energy_above_hull_meV_per_atom": 44, "magnetic_order": "none"}, "notes_on_the_results": {"notes": ["Every transition is moved up by 1.34 eV, which makes the least direct gap 5.16 eV, as in HSE06. That is also its band gap.", "The transition across r²SCAN+rVV10's least direct gap, at the zone-boundary point k = (0.5, 0, 0), is forbidden or nearly so: its Kane energy 2|p|²/m is under 0.01 eV. The first transition at that point whose mean Kane energy is 1 eV or more lies 1.67 eV higher.", "Some polarisation reaches 1 per μm at 5.22 eV, and at 6.38 eV all of them do, a spread of 1.16 eV. The first polarisation lies along b and the last at 46° from c, 90° apart. In between, the strongest absorption falls back to 0.78 per μm, at 5.61 eV.", "Up to 12 eV, the mean ε₂, smoothed by 0.1 eV, has peaks of 3.3 at 7.0 eV, 0.98 at 9.0 eV and 2.8 at 10.5 eV.", "The remaining notes are on the crystal's structure and ground state.", "Its volume ends 7% smaller than in the measured structure from which it began. The calculation leaves out thermal and zero-point expansion."]}, "run_times": {"this_property": ["HSE06 single point with band energies (28 atoms, 30 k-points, bands at 6 k-points): 12 s on 16 vCPUs (Intel Xeon).", "r²SCAN+rVV10 single point with independent-particle optics (28 atoms, 72 k-points, 112 bands, k·p interpolation between the k-points): 33 s on 16 vCPUs (Intel Xeon).", "r²SCAN+rVV10 single point with independent-particle optics (28 atoms, 72 k-points, 1 k-point for the optics, 41 empty bands): 12 s on 16 vCPUs (Intel Xeon).", "Together these used 15 vCPU-minutes."]}}